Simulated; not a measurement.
{"formula": "Y3InO6", "space_group": "Cmc2_1", "property": "Pockels effect", "method": {"name": "r²SCAN perturbation theory for χ⁽²⁾, the Raman tensors, the Born charges and the vibrations at Γ, in a clamped cell at 0 K and at low optical frequency", "program": "The DFT code, with our own scripts for combining those by Veithen, Gonze and Ghosez's formula", "known_error": "In our tests on ten bulk crystals with gaps over 1.5 eV in r²SCAN, a main entry was typically 16% from the measured one and 0.6 to 1.3 times it, but three or four times off against films of AlN and GaN, and other entries were rougher."}, "notes": ["r is in Voigt's notation, with x, y and z along a, b and c. Symmetry gives the entries that aren't listed, and all change sign in the inverted crystal.", "Each largest value is over all polarisations of the light and directions of the field. The field's sense, which isn't given, is the one that makes r positive, and its parts' signs follow that.", "A field E changes the refractive index n by −n³rE/2.", "The remaining notes are on the crystal's structure and ground state.", "The gap in r²SCAN is typically 20 to 30% too narrow, by our tests."], "structure": {"cell": {"a": 8.9, "b": 11.124, "c": 5.56}, "sites": [["Y", "4a", 0, 0.1009, 0], ["Y", "8b", 0.1969, 0.3927, 0.0539], ["In", "4a", 0, 0.3209, 0.5692], ["O", "4a", 0, 0.2806, 0.2146], ["O", "4a", 0, 0.4756, 0.7862], ["O", "8b", 0.1608, 0.0187, 0.2756], ["O", "8b", 0.1637, 0.2349, 0.7743]], "relaxed_in": "r²SCAN", "starting_structure": "a calculated one from the Alexandria database"}, "values": {"largest_r_pm_per_V": 5.05, "largest_n3r_pm_per_V": 41.7, "largest_n3r_over_the_permittivity_along_the_field_pm_per_V": 2.33, "of_the_largest_r": {"light_polarised": "along b", "field": "along c", "electrons_part_pm_per_V": 0.22, "ions_part_pm_per_V": 4.83, "clamped_permittivity_along_the_field": 17.9, "vibrations_that_give_most": [{"frequency_cm-1": 49, "part_pm_per_V": 5.15, "kinetic_energy": "70% on In, 17% on O and 12% on Y"}]}, "r_pm_per_V": {"r23": 5.05, "r33": 3.57, "r13": -1.51, "r51": -0.39, "r42": 0.21}, "electrons_parts_pm_per_V": {"r23": 0.22, "r33": 0.22, "r13": -0.05, "r51": -0.04, "r42": 0.21}, "ions_parts_pm_per_V": {"r23": 4.83, "r33": 3.35, "r13": -1.47, "r51": -0.35, "r42": 0.0}, "refractive_indices_for_light_polarised": {"along a": 1.991, "along b": 2.021, "along c": 2.079}}, "ground_state": {"method": "r²SCAN", "program": "dft", "energy_above_hull_meV_per_atom": 57, "magnetic_order": "none"}, "notes_on_the_results": {"notes": ["The electrons' response keeps r²SCAN's own gap, which is about 3.1 eV on its k-mesh, though a mesh can miss the band edges. The cell is clamped, as above its acoustic resonances, so the part that a piezoelectric strain adds is left out.", "An assumed error of 0.06 eV/Å² in the force constants could change the largest r by about 0.65 pm/V.", "The product n³r is largest for about the same light and field as r.", "The ratio of n³r to the clamped permittivity along the field is largest for about the same light and field as r.", "The remaining notes are on the crystal's structure and ground state.", "Another structure of this formula, one built by analogy in space group R-3, lies 49 meV per atom below the crystal."]}, "run_times": {"this_property": ["r²SCAN DFPT Raman tensors and χ⁽²⁾ with their ground state (20 atoms, 3×3×3 k-mesh, 80-point k-mesh for the density and further k-points of its own for the field's response): 2.9 min on 16 vCPUs (AMD EPYC).", "r²SCAN DFPT Γ-point phonons, permittivity and Born charges with their ground state (20 atoms, 36 k-points, further k-points of its own for the field's response): 59 s on 16 vCPUs (AMD EPYC).", "Together these used 62 vCPU-minutes."]}}